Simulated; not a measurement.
{"formula": "MnAsS", "space_group": "Pmn2_1", "property": "magnetocrystalline anisotropy and orbital moments", "method": {"name": "r²SCAN with spin–orbit coupling, in the projected form, by second variation, summed by tetrahedra, without the spins' canting", "program": "dft", "known_error": "On 20 ferromagnetic metals in our tests, given their measured structures and orders, it had the measured easy direction for 16 and the anisotropy constant within a factor of two for 10, but another order can reverse its sign. r²SCAN has no unique form for spins that can tilt. On 60 random magnets with small cells, in the DFT code but with smearing, older PAW data and coarser k-meshes, the spin–orbit part in its multicollinear form, which we trust less, differed from the projected form's by a median of 21%, and had the other sign for 6."}, "notes": ["These values belong to the calculated collinear order, which may well not be the real one, and another order would have others.", "The anisotropy is for 0 K, and includes the dipolar energy. We haven't tested the orbital moments against measurements.", "The remaining notes are on the crystal's structure and ground state.", "r²SCAN can give a metal moments that are too large, or that the real one lacks, and can choose the wrong order.", "r²SCAN's large moments on Mn made several metals' volumes over 5% too large in our tests."], "caution": "Some of these results are doubtful; see the notes after them.", "structure": {"cell": {"a": 3.696, "b": 4.997, "c": 6.098}, "sites": [["Mn", "2a", 0, 0.2307, 0], ["As", "2a", 0, 0.4391, 0.3862], ["S", "2a", 0, 0.0742, 0.615]], "relaxed_in": "r²SCAN", "starting_structure": "a calculated one from the Alexandria database"}, "values": {"anisotropy_constant_MJ_per_m3": 0.0079, "anisotropy_energy_meV_per_magnetic_atom": 0.0028, "easy_axis": "c", "hard_axis": "a", "direction_is_clear_of_the_k_point_error": false, "orbital_moments_μB": {"spins along c": {"Mn": 0.012, "As": 0.005}, "spins along b": {"Mn": 0.013, "As": 0.009}}}, "ground_state": {"method": "r²SCAN", "program": "dft", "energy_above_hull_meV_per_atom": 219, "magnetic_order": "antiferromagnetic"}, "notes_on_the_results": {"notes": ["In the calculated order, spins are parallel out to 3.70 Å, and opposed in all of the Mn–Mn pairs at 4.25 Å and in none at 4.47 Å. The real crystal's pattern can be another.", "Spin–orbit coupling is added to the collinear state by second variation. In r²SCAN the spin moments within atomic spheres are Mn ±3.80, As ±0.16 μB.", "The easiest direction comes out as c. Spins along b cost 0.0028 meV per magnetic atom more, and along a, the hardest, 0.0899. The barrier between the first two is K = 0.0079 MJ/m³, to within about 0.0254 from the k-points and how they are summed. K is too near its error, so which direction is easier isn't settled.", "In meV per magnetic atom, the energy along b less that along c is made of −0.0194 from spin–orbit coupling in second variation with smearing, +0.0014 from removing the smearing and +0.0208 from the dipolar fields between the atoms (without a sample's shape). Half the change in each element's spin–orbit energy is Mn +0.0702, As −0.0789, S −0.0102. That splits what two elements cause together equally between them, and would add up to the first part if second order were exact.", "Orbital moments are means over a site's atoms, projected on orthogonalised (Löwdin) atomic orbitals, in second variation, and positive where parallel to the atom's spin.", "The elements' parts nearly cancel, so second variation may be far off a self-consistent result.", "The dipolar part is summed over the spin density of the run without spin–orbit coupling. It leaves out each atom's field on itself, taking an atom to be all the points that lie nearest to it. With touching spheres as the atoms, it would be +0.0193 meV per magnetic atom, in place of +0.0208.", "In its projected form, r²SCAN sees the spin density only along the direction that is being tested, so a tilt of the spins away from that direction has no exchange field. Symmetry lets the spins cant when they lie along some of these directions. The projected form leaves out the energy of that canting, which can exceed the whole anisotropy, and reverse its sign.", "The finest k-mesh has 1,728 points. The directions' energies are summed on it by tetrahedra, which have no smearing but converge more slowly with the k-mesh. The density, the spin and orbital moments and the elements' shares have a Gaussian smearing of 0.1 eV. The PAW data and the cutoff, of 528 eV, are the defaults of the DFT code.", "The remaining notes are on the crystal's structure and ground state.", "The crystal's relaxation moved far from the starting structure.", "Another structure of this formula, one built by analogy with a form of CoAsS, in space group Pca2_1, lies 10 meV per atom below the crystal."]}, "run_times": {"this_property": ["r²SCAN single point (12 atoms, 216 k-points, spin-polarised): 16 s on 8 vCPUs (Intel Xeon).", "NumPy and SciPy, dipolar sum over the spin density: 3 s on 8 vCPUs (Intel Xeon).", "r²SCAN single point with force-theorem magnetic anisotropy, continued from the converged state (12 atoms, 216 k-points, 1,728-point k-mesh for the non-self-consistent bands, spin-polarised): 3.1 min on 8 vCPUs (Intel Xeon).", "Together these used 28 vCPU-minutes."]}}